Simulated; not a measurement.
{"property": "hyperfine couplings of a paramagnetic defect, as ESR and ENDOR would see them", "host": "β-Si₃N₄", "formula": "Si3N4", "defect": "O on a site of N next to an interstitial O", "symbol": "O_N–O_i", "charge": 0, "spin_S": "1/2", "lies_on": "site 1 of N's 2 kinds (3 Si at a mean 1.73 Å in the crystal)", "method": "Every coupling is calculated by DFT, and not measured, in the plane-wave PAW program VASP 6.6.1 (a patched build), with the tensors as in Szász, Hornos, Marsman and Gali (Phys. Rev. B 88, 075202). Each is under its method's name: the screened hybrid HSE06; DD-PBE0, an unscreened hybrid with a share of 1/ε∞ = 0.248 of exact exchange (with ε∞ from r²SCAN in our DFT code); the meta-GGA r²SCAN; or the GGA PBEsol. With less exact exchange a trapped carrier tends to spread further. The cell has 168 sites, on r²SCAN's lattice from our DFT code, with the Γ point alone, a cutoff of 400 eV and the PAW files N, O and Si_GW. The starting structure and the spin came from an earlier search over sites, shapes and spins, in r²SCAN and HSE06 in our DFT code. HSE06 relaxed it at that spin, aiming at forces under 0.05 eV/Å. Each method was then made self-consistent at that one structure and spin, from HSE06's orbitals. The contact term includes VASP's perturbative term for the core's polarisation at N and O, which VASP finds with a GGA's potential in every method. It leaves out the frozen core's polarisation at Si. The calculation is scalar-relativistic, with no spin–orbit coupling, and so has no g shift and no orbital term. It has no vibrations either. Nuclear spins, moments and abundances are from EasySpin's table, after Stone (IAEA INDC(NDS)-0658 and 0650).", "lab_check": "For nuclei other than transition-metal guests' own, the method passed its check against 73 measured couplings of 45 centres: HSE06's median error in a coupling's size was 7%, with 65 within 30%. DD-PBE0's was 7%, r²SCAN's 10% and PBEsol's 19%. HSE06's median error in 16 measured quadrupole couplings' sizes was 8%, and 58 of 71 centres had the point group of their source's model. Signs weren't checked, and many of the measured values were read from abstracts or from others' tables. Another 8 measured centres have no finished calculation.", "known_error": "In tests in HSE06 on a few centres, the largest coupling of the atom with the most spin changed by up to 7% in a cell twice as large (5 centres, in SiC, AlN, Si₃N₄ and HfO₂), by up to 3% with a higher cutoff and finer grids (9 centres), and by under 1% when relaxed further (10). In the first two of those tests, weaker couplings changed by up to 11% and 6%. All of those were at the Γ point. For five more centres in smaller cells of InGaZnO₄, In₂O₃ and ZnO, three of them at a mean-value point, the higher cutoff and finer grids changed none by over 4%. In narrower gaps the spin reaches further, and the errors are larger: for Se⁺ in Si, in PBEsol, 512 sites on a mesh changed the nearest Si's coupling by about 20%, and a weaker one by over a factor of two. Each PAW file was tested on a few small radicals or free ions, against all-electron X2C in PySCF in the same functional, with the coupling's operator by our own code. Each isotope below has VASP's error in a for the worst test with s-like spin, and for the worst with pure p or d spin, whose a comes from polarisation alone, where there was such a test. Those errors are percentages of the all-electron HSE06 value, and a positive one lies on the side away from zero. With p or d spin, much of r²SCAN's and PBEsol's difference from HSE06 in a is this error in the core's treatment, so b and the atoms' spins compare the functionals more fairly. The field gradients weren't tested in that way. Quadrupole couplings of B, Zn, Ga, Ge and In may be somewhat off. Searching 61 defects again, with three times the random moves, found a lower state at 7 of their 183 stable charges (4%).", "definitions": "Couplings are for H = S·A·I, with the state's whole spin S, and include the sign of the isotope's magnetic moment. The isotropic part a is the contact term. The axial part b is half of the dipolar principal value of largest size, so an axial tensor has a + 2b along its axis and a − b across it. At g = 2, 28.0 MHz splits a line by 1 mT. Vzz is the electric field gradient's principal value of largest size, and η is |Vxx − Vyy|/|Vzz|. In the methods other than HSE06, b and Vzz are from the principal values whose axes lie nearest to HSE06's. An atom's spin is the net spin, in electrons, of all the space that is nearer to it than to any other atom, so a vacancy's is shared among its neighbours. The parts by angular momentum are those within its PAW sphere, which misses much of a diffuse orbital and can take in some of a neighbour's. Places are in Å from the defect's middle. They and the axes are in the Cartesian frame of the primitive cell below. A small v is a vacancy.", "structure_in_HSE06": {"in_words": "One Si lies between the sites, with 1 O at 1.64 Å and 3 N at 1.71 to 1.73 Å. One O lies between the sites, with 1 Si at 1.64 Å. One O lies on a 3-fold site of N, with 2 Si at 1.65 Å. A 4-fold site of Si is empty, 1.00 Å from the Si, 2.64 Å from the O and 1.93 Å from the O. A host's atom between the sites, with an empty site beside it, has sometimes just swung aside, with its bonds whole.", "atoms_as_element_x_y_z_spin": ["Si -0.53 -0.22 0.00 -0.01", "O -1.95 -1.03 0.00 0.65", "O 2.13 1.00 0.00 0.00", "Si 3.35 -0.10 0.00 0.00", "Si 2.18 2.65 0.00 0.00", "N 0.58 -1.52 0.00 0.04", "N -0.54 0.70 -1.46 0.00", "N -0.54 0.70 1.46 0.00", "N -2.90 0.97 0.00 0.28"]}, "spin_on_all_atoms_by_element": {"HSE06": {"N": 0.36, "O": 0.65, "Si": -0.01}, "DD-PBE0": {"N": 0.36, "O": 0.65, "Si": -0.01}, "r²SCAN": {"N": 0.4, "O": 0.61, "Si": -0.01}, "PBEsol": {"N": 0.44, "O": 0.55, "Si": 0.0}}, "isotopes": {"¹⁷O": {"I": "5/2", "γ/2π_MHz/T": -5.774, "Q_barn": -0.0256, "natural_abundance_percent": 0.038, "tests_on_radicals": {"with s-like spin": {"all_electron_a_in_HSE06_MHz": -275, "VASP's_error_percent": {"HSE06": 3, "r²SCAN": 15, "PBEsol": 6}}, "with pure p spin": {"all_electron_a_in_HSE06_MHz": -58.8, "VASP's_error_percent": {"HSE06": 5, "r²SCAN": 69, "PBEsol": 19}}, "VASP's_error_in_b_in_HSE06_percent": 2}}, "²⁹Si": {"I": "1/2", "γ/2π_MHz/T": -8.465, "natural_abundance_percent": 4.6832, "tests_on_radicals": {"with s-like spin": {"all_electron_a_in_HSE06_MHz": -416, "VASP's_error_percent": {"HSE06": 1, "r²SCAN": -5, "PBEsol": 2}}, "with pure p spin": {"all_electron_a_in_HSE06_MHz": -145, "VASP's_error_percent": {"HSE06": 3, "r²SCAN": -15, "PBEsol": 8}}, "VASP's_error_in_b_in_HSE06_percent": -1}}, "¹⁴N": {"I": "1", "γ/2π_MHz/T": 3.078, "Q_barn": 0.02044, "natural_abundance_percent": 99.632, "tests_on_radicals": {"with s-like spin": {"all_electron_a_in_HSE06_MHz": 127, "VASP's_error_percent": {"HSE06": 2, "r²SCAN": 13, "PBEsol": 5}}, "with pure p spin": {"all_electron_a_in_HSE06_MHz": 26.2, "VASP's_error_percent": {"HSE06": 6, "r²SCAN": 67, "PBEsol": 22}}, "VASP's_error_in_b_in_HSE06_percent": 3}}}, "about_the_shells": "No symmetry was imposed on the runs. The approximate point group has those of the crystal's operations that keep the nearby atoms within 0.07 Å (0.2 Å in a flexible network, if its bonds match), and the main spins and their couplings within 15%, in HSE06 or on a mesh if one was run. Spins and tensors are averaged over it, since the supercell and its k-point often have less symmetry than the defect. Where they split like nuclei by more than that, the group found is too low. A shell is the nuclei of one element that lie about as far from the defect's middle and whose principal values match within about 5% of the largest, by symmetry or by chance. Its values are their mean, and its place, neighbours and axis are those of one of them. Only the defect's own atoms, those with the most spin and the most strongly coupled are given, and none that lies nearly as close to the defect's image in the next cell. The values are for one frozen structure, whose spin can be gathered on fewer atoms than ESR finds. A real centre that hops or tunnels between like distortions shows their average, and one on another of the host's sites may differ.", "approximate_point_group": "Cs", "shells": [{"nucleus": "¹⁷O", "count": 1, "role": "the defect's own and the one with the most spin in HSE06", "place_Å": "-1.95 -1.03 0.00", "neighbours": "1 Si at 1.64 Å", "spin_on_each_atom": {"HSE06": 0.652, "DD-PBE0": 0.653, "r²SCAN": 0.614, "PBEsol": 0.554}, "spin_in_its_sphere_in_HSE06": {"s": 0.01, "p": 0.555}, "isotropic_a_MHz": {"HSE06": -48.1, "DD-PBE0": -47.1, "r²SCAN": -83.8, "PBEsol": -29.8}, "core's_part_of_a_in_HSE06_MHz": 90.0, "axial_b_MHz": {"HSE06": -106, "DD-PBE0": -106, "r²SCAN": -101, "PBEsol": -88.2}, "principal_values_in_HSE06_MHz": [-259, 58.6, 56.6], "axis_of_b_in_HSE06": "-0.50 0.87 0.00", "quadrupole_coupling_eQVzz/h_MHz": {"HSE06": -10.8, "DD-PBE0": -10.8, "r²SCAN": -9.86, "PBEsol": -8.53}, "η_in_HSE06": 0.55}, {"nucleus": "²⁹Si", "count": 1, "role": "the defect's own", "place_Å": "-0.53 -0.22 0.00", "from_the_nearest_atom_with_the_most_spin_Å": 1.64, "neighbours": "1 O at 1.64 Å and 3 N at 1.71 to 1.73 Å", "spin_on_each_atom": {"HSE06": -0.01, "DD-PBE0": -0.01, "r²SCAN": -0.01, "PBEsol": -0.006}, "spin_in_its_sphere_in_HSE06": {"s": -0.002, "p": -0.008, "d": 0.001}, "isotropic_a_MHz": {"HSE06": 20.1, "DD-PBE0": 20.0, "r²SCAN": 19.2, "PBEsol": 15.1}, "axial_b_MHz": {"HSE06": -0.67, "DD-PBE0": -0.68, "r²SCAN": -0.53, "PBEsol": -0.57}, "principal_values_in_HSE06_MHz": [20.8, 20.7, 18.7], "axis_of_b_in_HSE06": "0.91 0.41 0.00"}, {"nucleus": "¹⁷O", "count": 1, "role": "the defect's own", "place_Å": "2.13 1.00 0.00", "from_the_nearest_atom_with_the_most_spin_Å": 4.56, "neighbours": "2 Si at 1.65 Å", "spin_on_each_atom": {"HSE06": 0.0, "DD-PBE0": 0.0, "r²SCAN": 0.0, "PBEsol": 0.0}, "isotropic_a_MHz": {"HSE06": -0.03, "DD-PBE0": -0.04, "r²SCAN": -0.05, "PBEsol": -0.07}, "core's_part_of_a_in_HSE06_MHz": 0.02, "axial_b_MHz": {"HSE06": -0.12, "DD-PBE0": -0.12, "r²SCAN": -0.13, "PBEsol": -0.14}, "principal_values_in_HSE06_MHz": [-0.27, 0.12, 0.06], "axis_of_b_in_HSE06": "0.87 0.50 0.00", "quadrupole_coupling_eQVzz/h_MHz": {"HSE06": -5.56, "DD-PBE0": -5.56, "r²SCAN": -5.41, "PBEsol": -5.23}, "η_in_HSE06": 0.3}, {"nucleus": "¹⁴N", "count": 1, "place_Å": "-2.90 0.97 0.00", "from_the_nearest_atom_with_the_most_spin_Å": 2.22, "neighbours": "3 Si at 1.77 Å", "spin_on_each_atom": {"HSE06": 0.282, "DD-PBE0": 0.282, "r²SCAN": 0.294, "PBEsol": 0.3}, "spin_in_its_sphere_in_HSE06": {"s": 0.011, "p": 0.203}, "isotropic_a_MHz": {"HSE06": 20.6, "DD-PBE0": 20.5, "r²SCAN": 26.3, "PBEsol": 14.4}, "core's_part_of_a_in_HSE06_MHz": -15.7, "axial_b_MHz": {"HSE06": 15.8, "DD-PBE0": 15.7, "r²SCAN": 16.5, "PBEsol": 16.0}, "principal_values_in_HSE06_MHz": [52.2, 4.92, 4.79], "axis_of_b_in_HSE06": "-0.49 0.87 0.00", "quadrupole_coupling_eQVzz/h_MHz": {"HSE06": -0.57, "DD-PBE0": -0.59, "r²SCAN": -0.51, "PBEsol": -0.31}, "η_in_HSE06": 0.54}, {"nucleus": "²⁹Si", "count": 2, "place_Å": "-2.10 1.46 1.50", "from_the_nearest_atom_with_the_most_spin_Å": 2.92, "neighbours": "4 N at 1.71 to 1.77 Å", "spin_on_each_atom": {"HSE06": 0.001, "DD-PBE0": 0.001, "r²SCAN": 0.001, "PBEsol": 0.003}, "spin_in_its_sphere_in_HSE06": {"s": -0.001, "p": -0.002, "d": 0.002}, "isotropic_a_MHz": {"HSE06": 8.48, "DD-PBE0": 8.43, "r²SCAN": 9.34, "PBEsol": 7.71}, "axial_b_MHz": {"HSE06": -0.81, "DD-PBE0": -0.81, "r²SCAN": -0.84, "PBEsol": -0.8}, "principal_values_in_HSE06_MHz": [9.38, 9.21, 6.85], "axis_of_b_in_HSE06": "-0.26 0.82 0.50"}, {"nucleus": "¹⁴N", "count": 1, "place_Å": "0.58 -1.52 0.00", "from_the_nearest_atom_with_the_most_spin_Å": 2.58, "neighbours": "3 Si at 1.71 to 1.74 Å", "spin_on_each_atom": {"HSE06": 0.039, "DD-PBE0": 0.039, "r²SCAN": 0.046, "PBEsol": 0.052}, "spin_in_its_sphere_in_HSE06": {"s": 0.001, "p": 0.03}, "isotropic_a_MHz": {"HSE06": 0.72, "DD-PBE0": 0.72, "r²SCAN": 1.75, "PBEsol": 0.39}, "core's_part_of_a_in_HSE06_MHz": -2.36, "axial_b_MHz": {"HSE06": 2.53, "DD-PBE0": 2.52, "r²SCAN": 2.87, "PBEsol": 2.97}, "principal_values_in_HSE06_MHz": [5.77, -1.83, -1.78], "axis_of_b_in_HSE06": "1.00 0.00 0.00", "quadrupole_coupling_eQVzz/h_MHz": {"HSE06": -2.03, "DD-PBE0": -2.04, "r²SCAN": -1.96, "PBEsol": -1.81}, "η_in_HSE06": 0.22}, {"nucleus": "²⁹Si", "count": 1, "place_Å": "-4.27 -0.14 0.00", "from_the_nearest_atom_with_the_most_spin_Å": 2.49, "neighbours": "4 N at 1.73 to 1.77 Å", "spin_on_each_atom": {"HSE06": -0.005, "DD-PBE0": -0.005, "r²SCAN": -0.004, "PBEsol": -0.002}, "spin_in_its_sphere_in_HSE06": {"p": -0.003, "d": -0.001}, "isotropic_a_MHz": {"HSE06": -2.6, "DD-PBE0": -2.64, "r²SCAN": -2.79, "PBEsol": -4.82}, "axial_b_MHz": {"HSE06": -0.58, "DD-PBE0": -0.58, "r²SCAN": -0.6, "PBEsol": -0.71}, "principal_values_in_HSE06_MHz": [-3.76, -2.04, -2.0], "axis_of_b_in_HSE06": "1.00 0.05 0.00"}, {"nucleus": "¹⁴N", "count": 1, "place_Å": "-3.27 -3.31 0.00", "from_the_nearest_atom_with_the_most_spin_Å": 2.63, "neighbours": "3 Si at 1.74 Å", "spin_on_each_atom": {"HSE06": 0.012, "DD-PBE0": 0.012, "r²SCAN": 0.016, "PBEsol": 0.021}, "spin_in_its_sphere_in_HSE06": {"p": 0.009}, "isotropic_a_MHz": {"HSE06": 0.38, "DD-PBE0": 0.38, "r²SCAN": 0.7, "PBEsol": 0.25}, "core's_part_of_a_in_HSE06_MHz": -0.74, "axial_b_MHz": {"HSE06": 0.94, "DD-PBE0": 0.94, "r²SCAN": 1.13, "PBEsol": 1.26}, "principal_values_in_HSE06_MHz": [2.27, -0.57, -0.55], "axis_of_b_in_HSE06": "0.55 0.83 0.00", "quadrupole_coupling_eQVzz/h_MHz": {"HSE06": -2.65, "DD-PBE0": -2.66, "r²SCAN": -2.6, "PBEsol": -2.42}, "η_in_HSE06": 0.05}], "agreement_between_methods": {"about": "Each is against HSE06. The overlap is 1 − Σ|s − s′|/Σ(|s| + |s′|) over all atoms, and is 1 where their spins are the same. The counts and the mean are over the shells above that have a principal value of 5 MHz or more in HSE06, and the mean is of the changes' sizes, in the principal value whose axis lies nearest to that of HSE06's largest. DD-PBE0 has nearly HSE06's share of exact exchange in this host, so their agreement is little test.", "DD-PBE0": {"overlap_of_the_atoms'_spins": 1.0, "shells_with_the_same_sign_of_a": "5 of 5", "same_strongest_shell": true, "mean_change_in_the_largest_principal_value_percent": 0}, "r²SCAN": {"overlap_of_the_atoms'_spins": 0.96, "shells_with_the_same_sign_of_a": "5 of 5", "same_strongest_shell": true, "mean_change_in_the_largest_principal_value_percent": 14}, "PBEsol": {"overlap_of_the_atoms'_spins": 0.91, "shells_with_the_same_sign_of_a": "5 of 5", "same_strongest_shell": true, "mean_change_in_the_largest_principal_value_percent": 16}}, "host_crystal": {"space_group": "P6_3/m", "primitive_cell_Å": ["0.0000 0.0000 -2.9061", "3.8027 -6.5865 0.0000", "-7.6055 0.0000 0.0000"], "supercell_matrix": [[0, 2, 1], [0, 1, -1], [-4, -1, 0]], "nearest_image_Å": 13.2}, "run_times": ["a rough start in PBEsol or PBEsol+U, an HSE06 relaxation, and the couplings in HSE06 and then in the three other methods, in VASP (169 atoms): 3,999 s on 16 vCPUs (AMD EPYC)."]}